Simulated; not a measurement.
{"formula": "Al2S3", "space_group": "R-3c", "property": "elastic stiffness", "method": {"name": "r²SCAN, from the stresses under strains of about 1% with the atoms relaxed, at 0 K", "program": "dft", "known_error": "In our tests of r²SCAN on semiconductors and insulators without moments, the bulk modulus was typically 6% from the measured one (167 crystals), and the shear modulus 4%, mostly too high (57)."}, "notes": ["The constants are the independent ones, in Voigt's notation, with x along a and y in the plane of a and b.", "The first three moduli are a polycrystal's, as Hill's means of Reuss's and Voigt's bounds, and they give the sound speeds and the Debye temperature. The hydrostatic bulk modulus is a single crystal's, in the limit of zero pressure. The minimum conductivity is Cahill's estimate of what vibrations alone would carry in the same solid fully disordered, at high temperature, and isn't the crystal's.", "An elastically stable crystal can still have unstable vibrations.", "The remaining notes are on the crystal's structure and ground state.", "A real form can lie above another if it is made at high pressure or temperature. DFT can also misrank two forms, as r²SCAN puts rutile above anatase, and hcp Co above bcc.", "The gap in r²SCAN is typically 20 to 30% too narrow, by our tests."], "caution": "The crystal's structure or ground state is in some doubt; see the notes after the results.", "structure": {"cell": {"a": 6.04, "c": 16.372}, "sites": [["Al", "12c", 0, 0, 0.1514], ["S", "18e", 0.3066, 0, 0.25]], "relaxed_in": "r²SCAN", "starting_structure": "a calculated one from the Materials Project"}, "values": {"bulk_modulus_GPa": 106, "shear_modulus_GPa": 59.7, "young_modulus_GPa": 151, "poisson_ratio": 0.26, "elastically_stable": true, "elastic_constants_GPa": {"C11": 193, "C12": 72.0, "C13": 56.6, "C33": 198, "C44": 53.2, "C14": -0.8}, "density_g_per_cm3": 2.89, "hydrostatic_bulk_modulus_GPa": 106, "bulk_modulus_bounds_GPa": [106, 106], "shear_modulus_bounds_GPa": [59.3, 60.0], "universal_anisotropy_index": 0.06, "bulk_over_shear_modulus": 1.78, "young_moduli_along_x_y_z_GPa": [159, 159, 174], "linear_compressibilities_along_x_y_z_per_TPa": [3.07, 3.07, 3.29], "longitudinal_sound_speed_km_per_s": 8.01, "transverse_sound_speed_km_per_s": 4.54, "mean_sound_speed_km_per_s": 5.05, "debye_temperature_K": 582, "minimum_lattice_thermal_conductivity_W_per_m_K": 1.4}, "measured": ["Measured: density 2.36 g/cm³ (γ)."], "ground_state": {"method": "r²SCAN", "program": "dft", "energy_above_hull_meV_per_atom": 38, "magnetic_order": "none"}, "notes_on_the_results": {"notes": ["The remaining notes are on the crystal's structure and ground state.", "The crystal lies 38 meV per atom above another structure of this formula, one from the Materials Project in space group I4_1/amd."]}, "run_times": {"this_property": ["r²SCAN relaxation in a fixed cell for the elastic constants, 4 runs (10 atoms, 5×5×5 k-mesh): from 7 s to 12 s (both of those: 4 steps) on 16 vCPUs (AMD EPYC), summing to 36 s."]}}